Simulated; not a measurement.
{"formula": "ZrSnF6", "space_group": "P2/c", "property": "one free layer's structure and bands, and the energy to peel it off the crystal", "method": {"name": "r²SCAN+rVV10, with HSE06 for the gap that is marked so", "program": "dft", "known_error": "In our tests its exfoliation energies lay within the wide scatter of measurements for three crystals and 35% under the one measurement for a fourth, the gaps of 11 monolayers were on average a fifth narrower than tunnelling spectra give on a substrate (which itself narrows them), and the ionisation energies of three dichalcogenides were within 0.15 eV of the usual values on a substrate, so that with the narrow gaps their affinities came out 0.4 to 0.6 eV too large, while wide-gap BN's ionisation energy was 1.5 eV too small. Those tests were all without HSE06."}, "notes": ["Energies are for each Å² that the layer has in the crystal.", "The layer's other figures leave out spin–orbit coupling.", "The layer was relaxed with about 14 Å of vacuum between its images, keeping its symmetry, and wasn't tested for distortions or unstable vibrations. Its cell is converged to about 0.3% by its stress, with any steps made between relaxations in fixed cells.", "The space group and the ground state are the bulk crystal's, as are the sizes of the errors in the later notes, though their warnings about the method hold for the layer too.", "The remaining notes are on the crystal's structure and ground state.", "The gap of a halide in r²SCAN+rVV10 is typically 25 to 35% too narrow, by our tests."], "caution": "Some of these results are doubtful; see the notes after them.", "values": {"exfoliation_energy_meV_per_Å2": 23.4, "exfoliation_energy_meV_per_atom": 61, "exfoliation_energy_without_relaxing_the_layer_meV_per_Å2": 38.6, "layer_band_gap_eV": 5.21, "layer_gap_is_direct": true, "layer_valence_top_at": "Γ", "layer_conduction_bottom_at": "Γ", "layer_band_gap_hse06_eV": 6.04, "layer_band_gap_with_spin_orbit_eV": 5.2, "layer_ionisation_energy_eV": 7.13, "layer_electron_affinity_eV": 1.92, "layer_magnetic_order": "none", "layer_thickness_between_outermost_nuclei_Å": 4.5, "layer_strain_when_freed_percent": {"least": -4.0, "greatest": 0.5}, "layer_spacing_in_the_crystal_Å": 5.13, "shortest_contact_between_layers_Å": 2.82}, "structure": {"free_layer": {"layer_group_in_its_standard_setting": "p112/a", "cell": {"a": 6.505, "b": 6.989, "gamma": 117.13}, "columns": ["element", "x", "y", "height_Å"], "atoms": [["Zr", 0.25, 0.25, -0.227], ["Zr", 0.75, 0.75, 0.227], ["Sn", 0.25, 0.75, -2.249], ["Sn", 0.75, 0.25, 2.249], ["F", 0.1739, 0.4158, -1.652], ["F", 0.3261, 0.0842, -1.652], ["F", 0.5846, 0.4869, -1.039], ["F", 0.9154, 0.0131, -1.039], ["F", 0.0102, 0.6928, -0.755], ["F", 0.4898, 0.8072, -0.755], ["F", 0.5102, 0.1928, 0.755], ["F", 0.9898, 0.3072, 0.755], ["F", 0.0846, 0.9869, 1.039], ["F", 0.4154, 0.5131, 1.039], ["F", 0.6739, 0.9158, 1.652], ["F", 0.8261, 0.5842, 1.652]], "relaxed_in": "r²SCAN+rVV10"}, "bulk_crystal": {"cell": {"a": 6.614, "b": 5.127, "c": 7.319, "beta": 120.01}, "sites": [["Zr", "2e", 0, 0.0201, 0.25], ["Sn", "2f", 0.5, 0.5294, 0.25], ["F", "4g", 0.1074, 0.1955, 0.0262], ["F", "4g", 0.2351, 0.3075, 0.4157], ["F", "4g", 0.3083, 0.1689, 0.8099]], "relaxed_in": "r²SCAN+rVV10", "starting_structure": "a measured one from the Crystallography Open Database"}}, "ground_state": {"method": "r²SCAN+rVV10", "program": "dft", "energy_above_hull_meV_per_atom": 0, "magnetic_order": "none"}, "notes_on_the_results": {"notes": ["Where the edges lie is less sure than the gap, since other valleys may come close.", "In HSE06, by the DFT code, at the same positions and without spin–orbit coupling, the layer's gap is 6.04 eV, direct or nearly so. The crystal's gap in HSE06 is 5.03 eV.", "In the DFT code's r²SCAN+rVV10, the layer's gap is 5.20 eV with spin–orbit coupling and 5.21 eV without.", "The shortest contact between the crystal's layers is Sn–F, which may be partly a chemical bond, unlike those in the van der Waals crystals of our tests.", "The remaining notes are on the crystal's structure and ground state.", "Only estimates put some other structures of this formula higher, so one may still be lower. They rest partly on a stored DFT result in the DFT code's r²SCAN, shifted by a fit to the scale of the DFT code's r²SCAN+rVV10, and partly on a structure that a learned potential relaxed, and DFT didn't."]}, "run_times": {"this_property": ["r²SCAN+rVV10 single point, 6 runs (16 atoms): from 13 s to 45 s (both of those: 96 k-points) on 4 vCPUs, summing to 3.4 min.", "r²SCAN+rVV10 single point, 8 runs (16 atoms, 96 k-points): 6 to 18 s each on 16 vCPUs, summing to 67 s.", "r²SCAN+rVV10 relaxation in a fixed cell, 6 runs (16 atoms, 16 k-points, cell with vacuum): from 31 s (5 steps) to 92 s (8 steps) on 16 vCPUs, summing to 6.2 min.", "r²SCAN+rVV10 single point with band energies, 2 runs (16 atoms, bands at 51 k-points, cell with vacuum): 14 s (12 k-points) and 35 s (16 k-points) on 16 vCPUs.", "r²SCAN+rVV10 single point with band energies, 2 runs (16 atoms, bands at 5 k-points, cell with vacuum): 22 s (12 k-points) and 38 s (16 k-points) on 4 vCPUs.", "HSE06 single point with band energies (16 atoms, 9 k-points, bands at 4 k-points, cell with vacuum): 87 s on 32 vCPUs (Intel Xeon).", "HSE06 single point with band energies (16 atoms, 30 k-points, bands at 2 k-points): 59 s on 16 vCPUs (AMD EPYC).", "r²SCAN+rVV10+SOC single point with band energies (16 atoms, 12 k-points, bands at 13 k-points, cell with vacuum): 76 s on 16 vCPUs (AMD EPYC).", "Together these used 3.8 vCPU-hours."]}}